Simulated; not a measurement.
{"what": "One He atom of 15 eV hits bare W(100), along the normal, as an ion from a plasma would", "aimed_at": "point 29 of an evenly scattered sequence", "series": "Other records change one of the energy, the projectile, the angle, the aim and the surface.", "method": "Born–Oppenheimer dynamics on r²SCAN forces from plane-wave PAW DFT in VASP, at a cutoff of 400 eV, with the PAW files W_sv_GW and He_GW, one k-point off Γ, Gaussian smearing of 0.2 eV and no dipole correction. Our script moved the atoms by velocity Verlet, with a varying time step. The slab was relaxed in r²SCAN, to forces of 0.04 eV/Å, and starts at rest, with no thermal or zero-point motion. The He arrives as a neutral atom with 15 eV far from the surface, and stands for an ion that has been neutralised on its way in. The atoms at the slab's back are on weak springs, with friction and a mass of at least 16 daltons, so that they take up the shock as a deep solid would. Atoms over 3.6 Å to the side of the first contact have a weaker friction, which takes up what would have spread sideways, unless the projectile has touched them or they're off their sites. Spin-polarised states are tried as atoms come loose, but only for H and for those with two or more unpaired electrons when free, and not always for fast ones, which can be taken out from 1 Å beyond a bond's length. If a trial's state is lower, and the atom or group that gains the moment is loose, that gets the difference back as motion, having been pulled back by too high a state. Otherwise the difference is lost. Whatever comes clear of the slab is taken out of the cell, and its energy is corrected for the rest of its way by calculating it and the slab apart. The run ends 60 fs after the last atom had 1 eV or was on its way out, or at a limit of time or steps. It goes on for up to 510 fs after the hardest collision while a halogen, or a projectile heavier than He, is driven in and most of the energy is potential, since it may then rebound. If a bond has changed, an atom other than H is over 2 Å from its place, or the slab has gained or lost an atom, it's then relaxed with its back held, which is a sudden quench.", "surface": "The slab was cut from the bulk crystal, with 7 atomic layers. The lowest 2 are held at the bulk's places. The cell is narrower than the usual one, in which the electrons converged too slowly. That should matter little, since He of this energy hardly moves W. For this impact it was thickened by 1.6 Å of its crystal. The cell is W₆₄, over 80 Å², and 11.1 Å thick. Here only 8 atoms count as its back, and the rest are free. In r²SCAN its top layer relaxed into the c(2×2) zigzag, with its atoms 0.28 Å to either side of their ideal places.", "known_errors": "This is one trajectory, and no yield or mean. The first collision changes smoothly with the aim and the energy, but what leaves and what damage stays can change wholly with a shift of a few tenths of an Å, as a real surface's vibrations would bring. The surface is undamaged, where one under a plasma is soon disordered. The electrons stay in their ground state, so an ion's neutralisation energy and any heating of the electrons are left out. Along the part of its path that lies no more than 1 Å outside the slab, Lindhard and Scharff's formula puts the projectile's loss to them at 1.1 eV (7% of its energy), which is only a rough guide for so slow an atom. The usual cells' sizes and frictions were tested with the learned potential NEP89 and a ZBL repulsion, on 780 impacts of Ar at 25 to 75 eV on 13 surfaces, against cells of about 800 to 1,500 atoms, which for the amorphous ones were wider but no deeper. The projectile's fate was the same in 97%, and the energy that it kept differed by a mean 0.4% of the impact's. Where either cell lost an atom off its top, both lost as many in about 70%. The counts of broken bonds differed by 28% of their mean. In r²SCAN this method passed our check against measured scattering and trapping of noble gases on Pt and W, which doesn't test damage or sputtering. For Xe of 4 to 14 eV on Pt(111), the 89 of 96 trajectories that left at the measured angles lost a mean 47% of their energy, against 53% measured at 800 K (Rettner, Barker and Bethune, Phys. Rev. Lett. 67, 2183 (1991), read off a later replot). Their mean error was 11% of the loss, and 34% of its larger changes, of which 94% had the right sign. That met the mark that we had set beforehand. Of He atoms of 8, 15 and 25 eV on W(100), in a narrower cell of 64 atoms with the c(2×2) reconstruction, 0 of 32, 4 of 32, 9 of 32 weren't reflected, which a thin slab and a short run overstate, against 1%, 6%, 20% measured (van Gorkum and Kornelsen, Radiat. Eff. 52, 25 (1980)). That met the mark that we had set beforehand.", "doubts": ["Some of these results are doubtful; see the notes after them."], "depths": "Depths count down from the host's top, which is the highest atom of its own elements in the slab at rest, outside any loose molecule, and are negative above that. Bonds are judged by distance.", "first_atoms_near_the_line_of_flight_in_r²SCAN": [{"atom": "W", "depth_Å": 0.0, "off_the_line_by_Å": 1.87, "bonded_to": "9 W", "its_shortest_bond_Å": 2.49, "Bader_charge_e": -0.11}, {"atom": "W", "depth_Å": 1.5, "off_the_line_by_Å": 0.6, "bonded_to": "13 W", "its_shortest_bond_Å": 2.49, "Bader_charge_e": 0.07}, {"atom": "W", "depth_Å": 3.1, "off_the_line_by_Å": 1.79, "bonded_to": "14 W", "its_shortest_bond_Å": 2.71, "Bader_charge_e": 0.02}, {"atom": "W", "depth_Å": 3.1, "off_the_line_by_Å": 1.93, "bonded_to": "14 W", "its_shortest_bond_Å": 2.72, "Bader_charge_e": 0.02}], "outcome_in_r²SCAN": "The He is reflected, and keeps 13.87 eV (92.4% of its energy). Nothing else leaves within 107 fs. No bond is left broken or new.", "the_trajectory_in_r²SCAN": {"fs": 107, "steps": 96, "the_projectile's_greatest_depth_Å": 0.63, "its_closest_approaches_Å": {"W": 1.21}, "what_came_clear": [{"what": "He", "through": "the top", "clear_after_fs": 45, "kinetic_energy_far_away_eV": 13.87, "degrees_from_the_normal": 29, "turned_by_degrees": 151, "cost_of_the_rest_of_its_way_when_taken_out_eV": -0.01}], "greatest_kinetic_energy_of_one_of_the_slab's_atoms_eV": {"W": {"in_the_trajectory": 0.64, "from_a_head-on_collision_of_two_free_atoms": 1.25}}, "where_the_energy_is_at_the_end_eV": {"the_motion_of_all_that_left": 13.87, "the_motion_of_all_that_stayed": 0.56, "potential_energy": 0.43, "taken_up_by_friction": 0.02, "lost_by_the_total's_error": 0.12}, "some_steps": {"columns": ["fs", "the projectile's depth, Å", "its kinetic energy, eV", "its nearest atom, Å", "the slab's kinetic energy, eV", "the potential energy, eV"], "rows": [[0.5, -2.97, 14.85, "W 3.51", 0.0, 0.07], [2.9, -2.32, 14.67, "W 2.98", 0.0, 0.25], [5.4, -1.67, 14.24, "W 2.51", 0.0, 0.68], [7.9, -1.02, 13.34, "W 2.13", 0.0, 1.58], [10.5, -0.38, 11.71, "W 1.90", 0.0, 3.21], [13.4, 0.26, 8.23, "W 1.41", 0.02, 6.63], [15.4, 0.57, 3.47, "W 1.21", 0.18, 11.39], [18.0, 0.62, 7.81, "W 1.48", 0.57, 6.54], [24.5, 0.29, 7.61, "W 1.40", 0.79, 6.59], [30.6, -0.72, 11.26, "W 2.06", 0.86, 2.84], [38.5, -2.4, 13.63, "W 2.79", 0.7, 0.6], [43.5, -3.54, 13.85, "W 3.73", 0.56, 0.5], [89.5, null, null, null, 0.33, 0.69]]}}, "the_hardest_collision": {"about": "The step with the greatest force on the projectile, before anything had left. Its potential energy counts from the slab at rest and the projectile far away, and is a single point in each method on r²SCAN's structures. ", "fs": 15.4, "depth_Å": 0.57, "nearest_atom": "W", "distance_Å": 1.21, "r²SCAN_force_eV_per_Å": 35.9, "the_projectile's_kinetic_energy_eV": 3.47, "potential_energy_eV": {"r²SCAN": 11.39, "r²SCAN+rVV10": 11.34, "PBEsol": 10.9, "RPBE": 11.81}, "the_methods'_spread": "0.91 eV, which is 6% of the impact's energy"}, "starting_structure": {"about": "36 atoms at and beneath the first contact, relaxed in r²SCAN. All places are in Cartesian Å, with x and y from the aim, and z from the host's top. The line of flight crosses x = y = 0 at z = 2.00.", "cell": [[0.0, 8.942, 0.0], [-8.942, -4.471, 0.0], [0.0, 0.0, 25.1]], "atoms": ["W 1.75 -0.66 0.00", "W -0.51 2.13 0.00", "W -0.51 -2.34 0.00", "W -2.72 -0.66 0.00", "W 1.75 3.81 0.00", "W 3.96 2.14 0.00", "W 3.96 -2.34 0.00", "W -2.72 3.81 0.00", "W -0.50 -0.34 -1.50", "W 1.74 1.82 -1.50", "W 1.74 -2.65 -1.50", "W -2.73 1.81 -1.50", "W -2.73 -2.66 -1.50", "W 3.97 -0.34 -1.50", "W -0.50 4.13 -1.50", "W -4.97 -0.34 -1.50", "W 1.74 -0.39 -3.10", "W -0.49 1.87 -3.10", "W -0.49 -2.60 -3.10", "W -2.73 -0.40 -3.10", "W 3.98 1.87 -3.10", "W 1.75 4.08 -3.10", "W 3.98 -2.60 -3.10", "W -2.73 4.08 -3.10", "W -0.49 -0.38 -4.66", "W 1.75 1.86 -4.66", "W 1.75 -2.61 -4.66", "W -2.72 1.86 -4.66", "W -2.72 -2.61 -4.66", "W 3.98 -0.38 -4.66", "W -0.49 4.09 -4.66", "W -4.96 -0.38 -4.66", "W 1.75 -0.38 -6.27", "W -0.48 1.86 -6.27", "W -0.48 -2.61 -6.27", "W -2.72 -0.38 -6.27"]}, "notes_on_the_results": {"doubts": ["The total energy's final error, of 0.12 eV (under 1% of the impact's energy), is over a tenth of the little that the projectile lost."]}, "run_times": ["r²SCAN relaxation in VASP, 3 runs (64 atoms): 2,251 to 3,655 s each on 32 vCPUs (AMD EPYC).", "single points of a free atom or molecule in VASP, in several spin states (r²SCAN) (1 atoms): 33 s on 16 vCPUs (AMD EPYC).", "a leg of a r²SCAN trajectory in VASP (65 atoms): 4,575 s on 32 vCPUs (Intel Xeon).", "single points in VASP (r²SCAN, r²SCAN+rVV10, PBEsol, RPBE), 2 runs (64 to 65 atoms): 1,292 to 1,418 s each on 32 vCPUs (Intel Xeon).", "single points of a free atom or molecule in VASP, in several spin states (r²SCAN, r²SCAN+rVV10, PBEsol, RPBE) (1 atoms): 79 s on 16 vCPUs (AMD EPYC).", "r²SCAN single point in VASP, with Bader's charges by critic2 (64 atoms): 726 s on 32 vCPUs (Intel Xeon)."]}